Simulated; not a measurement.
{"formula": "Y4Te3S4", "space_group": "C2/m", "property": "phonon spectrum", "method": {"name": "harmonic phonons by finite displacements in r²SCAN+rVV10", "program": "Our DFT code for the forces and phonopy 4.13 for the interpolation, with our own scripts for the force constants and sums", "known_error": "In our tests of r²SCAN, 11 of 136 crystals with a measured structure had an imaginary mode, and in 7 crystals whose lowest mode was at 20i to 73i cm⁻¹, VASP's lay within 9 cm⁻¹ of it."}, "notes": ["The force constants are from frozen waves at 6 distinct wavevectors, on a superlattice that is at least 13 Å across.", "The LO–TO splitting is from Born charges and ε∞ found by perturbation theory in our DFT code with r²SCAN.", "The optical frequencies at Γ are without the shift of the longitudinal modes.", "The zone's boundary is listed only where a wave doubles the cell.", "The dispersion's lines are in the reciprocal axes of the conventional cell, and run from Γ up to the wave that doubles the primitive cell. A point with * is interpolated, which is least sure for the lowest branches, and can make a real mode imaginary. At ζ = 0 the longitudinal modes have their shift for that direction.", "A negative frequency is an imaginary one.", "Wavevectors q are in the reciprocal axes of the conventional cell. After ≡ comes the shortest equivalent one.", "The values leave out spin–orbit coupling.", "The remaining notes are on the crystal's structure and ground state.", "The gap in r²SCAN+rVV10 is typically 20 to 30% too narrow, by our tests."], "caution": "Some of these results are doubtful; see the notes after them.", "values": {"has_imaginary_modes": true, "most_imaginary_frequency_cm-1": -8, "most_imaginary_at": "q = (1/2, 1/2, 1/2)", "highest_frequency_cm-1": 331, "optical_frequencies_at_gamma_cm-1": [3, 69, 76, 76, 85, 88, 96, 100, 103, 107, 118, 124, 146, 147, 169, 183, 184, 198, 210, 219, 221, 227, 234, 253, 258, 258, 259, 318, 323, 327], "highest_longitudinal_frequency_at_gamma_cm-1": 328, "frequencies_at_zone_boundary_cm-1": {"q = (1/2, 1/2, 1/2)": [-8, 46, 54, 69, 70, 74, 74, 90, 90, 93, 93, 95, 107, 112, 123, 144, 155, 166, 175, 181, 189, 224, 231, 239, 240, 251, 256, 263, 269, 290, 290, 316, 327], "q = (1, 0, 0) ≡ (0, 1, 0)": [4, 38, 54, 59, 66, 69, 76, 84, 86, 95, 97, 107, 115, 116, 116, 125, 149, 180, 182, 185, 198, 211, 219, 220, 235, 237, 248, 258, 258, 305, 317, 324, 326], "q = (1, 0, 1/2) ≡ (0, 1, 1/2)": [26, 50, 66, 68, 69, 72, 77, 81, 87, 89, 96, 103, 124, 130, 136, 139, 159, 159, 161, 168, 189, 216, 217, 234, 239, 244, 247, 258, 259, 301, 312, 319, 325], "q = (1/2, 1/2, 0)": [26, 52, 56, 61, 70, 77, 77, 80, 87, 92, 103, 108, 117, 127, 132, 148, 151, 153, 160, 171, 186, 222, 225, 230, 233, 247, 250, 256, 256, 306, 313, 322, 325], "q = (0, 0, 1/2)": [27, 47, 57, 64, 68, 70, 75, 78, 100, 104, 104, 110, 114, 116, 127, 148, 150, 152, 162, 171, 185, 218, 227, 231, 239, 244, 250, 255, 256, 312, 317, 322, 328]}, "dispersion_cm-1": {"(ζ, 0, 0)": {"ζ = 0": [0, 0, 0, 17, 69, 76, 77, 86, 96, 97, 100, 103, 107, 118, 124, 147, 147, 169, 183, 184, 198, 215, 219, 221, 227, 245, 253, 259, 259, 306, 318, 324, 327], "ζ = 1/2*": [26, 51, 60, 62, 69, 71, 79, 85, 86, 93, 104, 104, 116, 128, 134, 144, 149, 155, 164, 169, 185, 224, 227, 228, 233, 246, 251, 255, 257, 305, 315, 323, 324], "ζ = 1": [4, 38, 54, 59, 66, 69, 76, 84, 86, 95, 97, 107, 115, 116, 116, 125, 149, 180, 182, 185, 198, 211, 219, 220, 235, 237, 248, 258, 258, 305, 317, 324, 326]}, "(0, ζ, 0)": {"ζ = 0": [0, 0, 0, 3, 69, 76, 76, 85, 88, 98, 100, 107, 108, 118, 124, 146, 160, 169, 183, 184, 198, 210, 219, 221, 231, 234, 253, 258, 259, 305, 318, 323, 327], "ζ = 1/2*": [4, 22, 34, 53, 67, 69, 76, 81, 87, 97, 98, 110, 111, 116, 123, 140, 148, 178, 182, 184, 198, 210, 218, 220, 233, 236, 251, 258, 259, 305, 317, 324, 326], "ζ = 1": [4, 38, 54, 59, 66, 69, 76, 84, 86, 95, 97, 107, 115, 116, 116, 125, 149, 180, 182, 185, 198, 211, 219, 220, 235, 237, 248, 258, 258, 305, 317, 324, 326]}, "(0, 0, ζ)": {"ζ = 0": [0, 0, 0, 17, 69, 76, 76, 86, 96, 98, 100, 103, 107, 118, 124, 147, 147, 169, 183, 184, 198, 215, 219, 221, 227, 244, 253, 259, 259, 306, 318, 326, 327], "ζ = 1/4*": [22, 30, 33, 51, 69, 75, 83, 86, 88, 99, 101, 105, 112, 120, 122, 140, 149, 164, 174, 181, 189, 218, 221, 225, 234, 244, 251, 255, 259, 309, 317, 324, 327], "ζ = 1/2": [27, 47, 57, 64, 68, 70, 75, 78, 100, 104, 104, 110, 114, 116, 127, 148, 150, 152, 162, 171, 185, 218, 227, 231, 239, 244, 250, 255, 256, 312, 317, 322, 328]}}, "density_of_states": {"bin_width_cm-1": 20, "percent_of_modes": [2, 2, 5, 12, 11, 9, 5, 5, 8, 4, 2, 9, 10, 3, 2, 5, 5], "percent_imaginary": 0.1}, "mean_frequency_cm-1": null, "zero_point_energy_meV_per_atom": null, "vibrational_entropy_J_per_K_mol_atoms": null, "isochoric_heat_capacity_J_per_K_mol_atoms": null}, "structure": {"cell": {"a": 6.714, "b": 13.805, "c": 6.7, "beta": 103.14}, "sites": [["Y", "8j", 0.2397, 0.3392, 0.7442], ["Te", "2a", 0, 0, 0], ["Te", "4i", 0.3674, 0, 0.6345], ["S", "4g", 0, 0.2826, 0], ["S", "4h", 0, 0.2115, 0.5]], "relaxed_in": "r²SCAN+rVV10", "starting_structure": "a calculated one, made by putting other elements into a structure from the Materials Project or the Crystallography Open Database and relaxing it with the learned potential PET-OMat"}, "ground_state": {"method": "r²SCAN+rVV10", "program": "our DFT code", "energy_above_hull_meV_per_atom": 0, "magnetic_order": "none"}, "notes_on_the_results": {"notes": ["There are imaginary modes at 1 of the 6 wavevectors that were calculated. The lowest calculated mode is 8i cm⁻¹ at q = (1/2, 1/2, 1/2). It has 99% of its kinetic energy on Te. Te moves furthest. So the crystal would probably distort at 0 K, unless zero-point motion prevents it. Heat can make such a structure stable, which harmonic phonons can't show.", "The sums over the modes don't count as values, since they need every mode to be real. With every imaginary mode, which is 0.1% of all, taken as a real one of the same size, the sums over the zone give a mean frequency of 164 cm⁻¹, a zero-point energy of 30.4 meV per atom, and at 298 K an entropy of 36.4 and a heat capacity of 23.4 J/(K·mol of atoms). The lowest gap in the spectrum runs from 198 to 210 cm⁻¹."]}, "run_times": {"this_property": ["Our DFT code, r²SCAN+rVV10 single point (11 atoms, 96 k-points): 18 s on 4 vCPUs (AMD EPYC).", "Our DFT code, r²SCAN+rVV10 single point, 89 runs: from 11 s (11 atoms, 96 k-points) to 26 s (22 atoms, 48 k-points) on 16 vCPUs (AMD EPYC), summing to 28 min.", "Our DFT code, r²SCAN DFPT permittivity and Born charges with their ground state (11 atoms, 60 k-points, 480-point k-mesh for the density and further k-points of its own for the field's response): 2.6 min on 16 vCPUs (AMD EPYC).", "phonopy, phonon spectrum and thermal properties from given force constants (11 atoms): 4 s on 4 vCPUs (AMD EPYC).", "phonopy, phonon density of states from given force constants (11 atoms): 3 s on 4 vCPUs (AMD EPYC).", "phonopy, phonon dispersion from given force constants (11 atoms): 2 s on 4 vCPUs (AMD EPYC).", "Together these used 8.3 vCPU-hours."]}}